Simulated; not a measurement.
{"formula": "CrFeB2", "space_group": "Amm2", "property": "plasma frequency and Fermi velocity", "method": {"name": "r²SCAN", "program": "The DFT code and BoltzTraP2 26.3.1", "known_error": "In our tests on 28 metals, its plasma frequencies missed the measured ones by 13% in the median and were mostly too high, most of all in the magnets Fe and FeSn, at 1.7 and 2.6 times the measured."}, "notes": ["BoltzTraP2 interpolated the bands from 980 irreducible k-points. The sums over the Fermi surface are at 300 K, without spin–orbit coupling. The plasma frequency is Drude's, unscreened. All electrons are taken to have one mean free path λ, which isn't calculated. Correlations that make electrons heavier are left out.", "These are the figures of the magnetic order that is given, and can change much with that order.", "The remaining notes are on the crystal's structure and ground state.", "r²SCAN can give a metal moments that are too large, or that the real one lacks, and can choose the wrong order."], "values": {"plasma_frequency_eV": 3.96, "rms_fermi_velocity_1e5_m_per_s": 3.93, "resistivity_times_mean_free_path_1e-16_ohm_m2": 12.6, "lowest_plasma_frequency_eV": 3.88, "highest_plasma_frequency_eV": 4.08, "resistivity_times_mean_free_path_along_best_axis_1e-16_ohm_m2": 11.8, "resistivity_times_mean_free_path_along_worst_axis_1e-16_ohm_m2": 13.5, "spin_polarisation_of_current_percent": -31}, "structure": {"cell": {"a": 2.948, "b": 2.923, "c": 7.63}, "sites": [["Cr", "2a", 0, 0, 0], ["Fe", "2b", 0.5, 0, 0.2864], ["B", "2a", 0, 0, 0.711], ["B", "2b", 0.5, 0, 0.5752]], "relaxed_in": "r²SCAN", "starting_structure": "a calculated one from the Alexandria database"}, "ground_state": {"method": "r²SCAN", "program": "dft", "energy_above_hull_meV_per_atom": 0, "magnetic_order": "ferromagnetic"}, "notes_on_the_results": {"notes": ["The plasma frequency is 4.08 eV along b, 3.91 along a and 3.88 along c, with a root mean square of 3.96.", "The resistivity times λ is 11.8 × 10⁻¹⁶ Ω m² along b, 12.7 along a and 13.5 along c, with a harmonic mean of 12.6.", "The mean plasma frequency is 2.33 eV for the majority spin and 3.20 eV for the minority spin, which add in squares. In these sums the two spins have 0.13 and 0.19 states per eV and atom, with root-mean-square velocities of 3.64 and 4.11 × 10⁵ m/s. With one relaxation time, the current's spin polarisation is 31%, in favour of the minority spin."]}, "run_times": {"this_property": ["r²SCAN single point with band energies, 3 runs (4 atoms, 6,318 k-points, spin-polarised): from 13 s (bands at 320 k-points) to 18 s (bands at 369 k-points) on 16 vCPUs (AMD EPYC), summing to 46 s.", "BoltzTraP2, band interpolation and Boltzmann transport, 2 runs (4 atoms, 6 bands): 7 s (369 irreducible k-points) and 13 s (980 irreducible k-points) on 4 vCPUs (AMD EPYC).", "Together these used 14 vCPU-minutes."]}}